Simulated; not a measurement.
{"formula": "Gd2CF2", "space_group": "P-3m1", "property": "Mössbauer parameters", "of": {"nucleus": "155Gd"}, "method": {"name": "r²SCAN", "program": "dft", "known_error": "In our tests its isomer shifts missed 17 measured ones by 0.02 mm/s on average, of a range of 0.7."}, "notes": ["The parameters are for atoms at rest. Velocities are for the γ ray of 86.5 keV. The coupling is eQVzz, for the ground level's tabulated quadrupole moment Q of +1270 mb (Stone, IAEA, INDC(NDS)-0833, 2021).", "The isomer shift is against a source in SmPd₃, from the density at the nucleus by a straight line that is fitted to the measured shifts of 17 sites. Thirteen of those sites are in closely related silicides, and none is in an oxide. In our tests on three metals, Vzz was 0.4 to 1.6 times the measured one.", "Spin–orbit coupling is left out, which can move the gradients at and beside Gd. In our tests it moved some heavy elements' by next to nothing, and Bi's in Bi₂Se₃ by over half.", "The gradients are those of the magnetic state, whose order, uneven filling of the orbitals or slight distortion can give a site a gradient or an asymmetry that the structure's symmetry forbids.", "The remaining notes are on the crystal's structure and ground state.", "The gap in r²SCAN is typically 20 to 30% too narrow, by our tests.", "r²SCAN can choose the wrong magnetic order, or give one to a crystal that really has none."], "values": {"sites": {"Gd": {"isomer_shift_mm_per_s": 0.47, "quadrupole_coupling_mm_per_s": 2.09, "Vzz_1e21_V_per_m2": 4.74, "asymmetry": 0.07, "Vzz_axis": "along c (towards a neighbouring F)"}}}, "structure": {"cell": {"a": 3.723, "c": 6.435}, "sites": [["Gd", "2d", "1/3", "2/3", 0.2146], ["C", "1a", 0, 0, 0], ["F", "2d", "1/3", "2/3", 0.6128]], "relaxed_in": "r²SCAN", "starting_structure": "a calculated one from the Materials Project"}, "ground_state": {"method": "r²SCAN", "program": "dft", "energy_above_hull_meV_per_atom": 0, "magnetic_order": "antiferromagnetic"}, "notes_on_the_results": {"notes": ["No hyperfine field is given, since in our tests at Eu and Gd its contact part was 3 to 8 times the whole measured field."]}, "run_times": {"this_property": ["r²SCAN single point with electric field gradients (10 atoms, 288 k-points, spin-polarised): 26 s on 16 vCPUs (AMD EPYC)."]}}